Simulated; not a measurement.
{"formula": "Nb2Mn4Ga3C3", "space_group": "C2/c", "property": "relaxed structure and formation energy", "method": {"name": "r²SCAN", "program": "dft", "known_error": "On magnetic metals in our tests, it missed measured formation enthalpies by 0.08 eV per atom and volumes by 2% on average. Its competing phases and elements may have used any of our builds. Put on one zero, their energies agreed within 0.13 meV per atom in nine of ten, but about one magnetic run in fifty ended in another state."}, "notes": ["A learned potential took the relaxation's first steps, and DFT finished it. No distortion of lower symmetry was looked for, except any that an order of spins or orbitals brings, so the crystal may be unstable against one.", "The hull is built from a list of measured and predicted phases of these elements, in the same method. Most of those were relaxed by a learned potential and then loosely by DFT, which in a few left the potential's cell as it was.", "In our tests the cohesive energies of 22 transition metals missed by 0.4 eV per atom on average, and a compound carries its elements' errors in proportion.", "The states at the Fermi level are averaged over about 0.1 eV.", "A label such as Mn1 counts that element's sites, in the structure's order.", "Our list of phases has no other structure of this formula, so none was compared.", "r²SCAN can give a metal moments that are too large, or that the real one lacks, and can choose the wrong order."], "structure": {"cell": {"a": 9.024, "b": 5.209, "c": 13.006, "beta": 103.36}, "sites": [["Nb", "8f", 0.0495, 0.0832, 0.8998], ["Mn", "8f", 0.1114, 0.4168, 0.0843], ["Mn", "8f", 0.2215, 0.4164, 0.4159], ["Ga", "4e", 0, 0.5128, 0.25], ["Ga", "8f", 0.2021, 0.1184, 0.2504], ["C", "4c", 0.25, 0.25, 0], ["C", "8f", 0.0835, 0.2502, 0.5001]], "relaxed_in": "r²SCAN", "before_relaxation": {"source": "a calculated one from the Open Quantum Materials Database", "space_group": "C2/c", "cell": {"a": 8.979, "b": 5.167, "c": 12.741, "beta": 103.61}, "sites": [["Nb", "8f", 0.0464, 0.0817, 0.8939], ["Mn", "8f", 0.1108, 0.4146, 0.0788], ["Mn", "8f", 0.2245, 0.4191, 0.4212], ["Ga", "4e", 0, 0.4901, 0.25], ["Ga", "8f", 0.2144, 0.1329, 0.2505], ["C", "4c", 0.25, 0.25, 0], ["C", "8f", 0.0845, 0.2538, 0.4998]]}}, "values": {"formation_energy_eV_per_atom": -0.298, "energy_above_hull_meV_per_atom": 52, "cohesive_energy_eV_per_atom": 5.06, "band_gap_eV": 0.0, "states_at_fermi_level_per_eV_per_atom": 0.35, "unenhanced_sommerfeld_coefficient_mJ_per_K2_per_mol_of_atoms": 0.82, "density_g_per_cm3": 7.27, "volume_Å3_per_atom": 12.39, "magnetic_order": "ferromagnetic", "kind_of_order_is_decided_in_this_method": true, "net_moment_μB_per_formula_unit": 10.92, "dimensions_of_bonding": 3, "is_polar": false, "nearest_neighbours_Å": {"Mn–C": 2.03, "Nb–C": 2.15, "Mn–Ga": 2.62}, "neighbours": {"Nb": "3 C at 2.15 Å, 3 Ga at 2.83 Å, 8 Mn (2 at 2.91, 4 at 3.01 and 2 at 3.02 Å) and 1 Nb at 3.07 Å", "Mn1 and Mn2": "3 C at 2.03 to 2.04 Å, 3 Ga at 2.62 to 2.64 Å, 5 Mn at 2.75 to 3.01 Å and 4 Nb at 2.91 to 3.02 Å", "Ga1 and Ga2": "4 Mn at 2.62 to 2.64 Å, 4 Ga at 2.74 to 2.75 Å and 2 Nb at 2.83 Å", "C1 and C2": "4 Mn at 2.03 to 2.04 Å and 2 Nb at 2.15 Å [CMn₄Nb₂ octahedron, angles 85 to 95°]"}, "lowest_mixture_of_other_formulas": [{"formula": "MnGa", "space_group": "P4/mmm", "share_of_atoms": 0.333, "formation_energy_eV_per_atom": -0.236, "structure_is_from": "the Materials Project"}, {"formula": "Mn2GaC", "space_group": "P6_3/mmc", "share_of_atoms": 0.333, "formation_energy_eV_per_atom": -0.173, "structure_is_by_analogy": true}, {"formula": "Nb6C5", "space_group": "C2/m", "share_of_atoms": 0.306, "formation_energy_eV_per_atom": -0.699, "structure_is_from": "the Materials Project"}, {"formula": "C", "share_of_atoms": 0.028}], "energy_above_that_mixture_meV_per_atom": 52}, "notes_on_the_results": {"notes": ["Through its 3 C, Nb shares edges with 1 Nb and 2 Mn, and corners with 1 Nb (Nb–C–Nb 180°) and 8 Mn. Through its 3 C, each Mn shares edges with 1 Nb and 2 Mn, and corners with 4 Nb and 5 Mn (Mn–C–Mn 95 to 180°). That count leaves out Ga.", "The formation energy is relative to bcc Nb, antiferromagnetic δ-Mn (lower in r²SCAN than its usual form), α-Ga and graphite."]}, "run_times": {"relaxation_and_ground_state": ["The learned potential PET-OMat, first guess at the structure, which DFT may not use (24 atoms): 9 s on 4 vCPUs (AMD EPYC).", "r²SCAN single point (24 atoms, 36 k-points, spin-polarised): 34 s on 4 vCPUs (Intel Xeon).", "r²SCAN single point, 28 runs: from 16 s (24 atoms, 120 k-points, spin-polarised, light settings) to 2.0 min (24 atoms, 300 k-points, spin-polarised) on 16 vCPUs, summing to 19 min.", "r²SCAN relaxation, 6 runs: from 36 s (24 atoms, 144 k-points, 7 steps) to 2.1 min (48 atoms, 72 k-points, spin-polarised, 7 steps) on 16 vCPUs (Intel Xeon), summing to 9.1 min.", "r²SCAN single point with band energies (24 atoms, 300 k-points, bands at 234 k-points, spin-polarised): 99 s on 16 vCPUs (Intel Xeon).", "Together these used 8.0 vCPU-hours."]}}